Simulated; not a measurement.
{"formula": "Ca4IrO6", "space_group": "R-3c", "property": "effective masses", "method": {"name": "HSE06 without spin–orbit coupling or phonons, as the bare bands' conductivity masses, averaged over each edge's carriers at 300 K", "program": "dft"}, "notes": ["Spin–orbit coupling on its heavy atoms can change the masses markedly.", "Coordinates of k are in the reciprocal axes of the conventional cell.", "The remaining notes are on the crystal's structure and ground state.", "The ground state's two gaps alone don't show whether spin–orbit coupling has inverted the bands.", "Without a U, r²SCAN can turn an insulating oxide or halide with moments into a metal.", "The magnetic orders were compared without spin–orbit coupling, which is strong on Ir, and can change which is lowest.", "r²SCAN can give a metal moments that are too large, or that the real one lacks, and can choose the wrong order."], "caution": "Some of these results are doubtful; see the notes after them.", "structure": {"cell": {"a": 9.328, "c": 11.144}, "sites": [["Ca", "6a", 0, 0, 0.25], ["Ca", "18e", 0.3615, 0, 0.25], ["Ir", "6b", 0, 0, 0], ["O", "36f", 0.0321, 0.1918, 0.3959]], "relaxed_in": "r²SCAN", "starting_structure": "a measured one from the Crystallography Open Database"}, "values": {"electron_mass_mₑ": 3.4, "electron_mass_in_the_lightest_direction_mₑ": 3.1, "electron_mass_in_the_heaviest_direction_mₑ": 4.4, "electron_density_of_states_mass_mₑ": 3.5, "effective_density_of_conduction_states_at_300_K_per_cm3": 1.6e+20, "hole_mass_mₑ": 2.4, "hole_mass_in_the_lightest_direction_mₑ": 2.1, "hole_mass_in_the_heaviest_direction_mₑ": 3.4, "hole_density_of_states_mass_mₑ": 3.1, "effective_density_of_valence_states_at_300_K_per_cm3": 1.4e+20}, "ground_state": {"method": "r²SCAN", "program": "dft", "energy_above_hull_meV_per_atom": 30, "magnetic_order": "ferromagnetic", "kind_of_order_is_decided_in_this_method": false}, "notes_on_the_results": {"notes": ["Electrons at 300 K, from the DFT code's levels in HSE06, without spin–orbit coupling, which isn't set up here for magnets. The sums are on a k-mesh of 1,600 points, which is filled where there are carriers. HSE06's levels were found at 638 distinct points, and give a gap of 1.30 eV. The electrons lie in two valleys near k = (0.44, 0, 0.07).", "Over all their valleys, the conductivity mass is 3.09 mₑ in the ab plane and 4.44 along c, with a harmonic mean of 3.44. The density-of-states mass is 3.48 mₑ, and so the complexity factor is 1.0, which is that mass over the conductivity mass's harmonic mean in all three directions, both unrounded, to the power 3/2. Somewhere among the calculated states within 0.1 eV of the edge, the band meets the next of its spin.", "The electrons' edge is of the minority spin. The density-of-states mass is that of one band with both spins which would hold as many carriers. The masses are averaged over any magnetic domains, with the moments held in their order, which a real crystal may have lost at 300 K.", "Holes at 300 K, from the DFT code's levels in HSE06, without spin–orbit coupling, which isn't set up here for magnets. The sums are on a k-mesh of 1,024 points, which is filled where there are carriers. HSE06's levels were found at 395 distinct points, and give a gap of 1.30 eV. Of the holes, 87% lie in two valleys near k = (0, 0.67, 0.6) and 13% in one valley at Γ, 0.01 eV further from the gap.", "Over all their valleys, the conductivity mass is 2.11 mₑ in the ab plane and 3.44 along c, with a harmonic mean of 2.42. The density-of-states mass is 3.15 mₑ, and so the complexity factor is 1.5, which is that mass over the conductivity mass's harmonic mean in all three directions, both unrounded, to the power 3/2. Among the calculated states within 0.1 eV of the edge and the valleys within 0.2 eV, the next band of its spin lies at least 0.07 eV lower at the same wavevector.", "HSE06 can misplace one valley against another by 0.1 eV. The assured values, the least that are left with any one moved that far, though none beyond 0.2 eV is moved towards the edge, are 1.29 mₑ for the density-of-states mass and 0.6 for the complexity factor. With such a move either way, of the farther valleys too, or with none, the conductivity mass is estimated at 1.08 to 2.11 mₑ in whichever direction is then lightest, and 2.61 to 5.49 in the heaviest.", "The holes' edge is of the minority spin. The density-of-states mass is that of one band with both spins which would hold as many carriers. The masses are averaged over any magnetic domains, with the moments held in their order, which a real crystal may have lost at 300 K.", "HSE06 can hold up moments and open a false gap in a compound of a 4d or 5d metal that is really a metal, as many ruthenates and molybdates are.", "Real carriers in bands so narrow often hop as small polarons, which are left out.", "The remaining notes are on the crystal's structure and ground state.", "The magnetic order is undecided, since the lowest states are too close to rank with confidence.", "A distortion to a lower symmetry strains the crystal by up to 1.0% and shifts atoms by up to 0.03 Å, which is averaged out in the structure that is given."], "on_the_method": {"known_error": "We have no test on magnets or on bands so narrow, and in our tests on 15 crystals without moments and with gaps over 1 eV, HSE06's electron masses were typically 10% from the measured ones, while holes' are less sure."}}, "run_times": {"this_property": ["HSE06 single point with band energies, 140 runs (22 atoms, 48 k-points, spin-polarised): from 4.2 min (bands at 1 k-point) to 18 min (bands at 8 k-points) on 16 vCPUs, summing to 17 h."]}}